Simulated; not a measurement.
{"formula": "YTe3", "space_group": "Cmcm", "property": "sound speeds, the Debye temperature, and rough estimates of the thermal conductivity", "method": {"name": "Christoffel's equation for sound, starting from the crystal as relaxed in BEEF-vdW", "program": "VASP 6.6.1", "run_in": "BEEF-vdW", "by_quantity": ["Debye temperature, longitudinal speed of sound, transverse speed of sound: BEEF-vdW, from the elastic constants"], "in_general": "The elastic constants, from strained cells in the ground state's own method, give the speeds and the Debye temperature. Cahill's model gives the conductivity of a glass, and Slack's formula a rough one for the crystal, with no scattering calculated and the anharmonicity guessed from Poisson's ratio. In our test on 51 measured crystals, with r²SCAN's elastic constants, Slack's was typically off by a factor of 2.6, either way. The ground state's own program gives the stresses. Our own scripts fit the elastic constants to them, and apply the published formulas."}, "caution": "Some of these results are doubtful; see the notes after them.", "structure": {"cell": {"a": 4.362, "b": 26.407, "c": 4.362}, "sites": [["Y", "4c", 0, 0.1716, 0.25], ["Te", "4c", 0, 0.2933, 0.25], ["Te", "4c", 0, 0.5756, 0.25], ["Te", "4c", 0, 0.9245, 0.25]], "relaxed_in": "BEEF-vdW", "starting_structure": "a calculated one from the Materials Project"}, "values": {"longitudinal_sound_speed_of_a_polycrystal_in_km/s": 2.86, "shear_sound_speed_of_a_polycrystal_in_km/s": 1.6, "Debye_mean_of_the_sound_speeds_in_km/s": 1.58, "highest_sound_speed_in_any_direction_in_km/s": 4.34, "lowest_sound_speed_in_any_direction_in_km/s": 0.96, "acoustic_impedance_of_a_polycrystal_in_MRayl": 17.8, "Debye_temperature_from_the_elastic_constants_in_K": 149, "least_lattice_thermal_conductivity_at_300_K_by_Cahill's_model_in_W/(m_K)": 0.33, "lattice_thermal_conductivity_at_300_K_by_Slack's_formula_in_W/(m_K)": null}, "notes_on_the_results": {"notes": ["Sound, from the elastic constants by VASP's BEEF-vdW: in a polycrystal 2.86 km/s lengthwise and 1.60 in shear, from a bulk modulus of 29.7 GPa, a shear modulus of 15.9 GPa and a density of 6.23 g/cm³. Its acoustic impedance is 17.8 MRayl.", "The three waves' speeds in km/s are 3.79, 2.66 and 1.12 along a; 2.08, 1.12 and 0.96 along b; 3.75, 2.66 and 0.96 along c. Over all directions they range from 0.96 to 4.34.", "Debye temperature: 149 K, from a mean speed of 1.58 km/s, which is over the single crystal's directions and weights the slowest waves most.", "Cahill's model gives 0.33 W/(m K) at 300 K for the conductivity that its lattice would have as a glass, which is roughly the least that it could have.", "In BEEF-vdW it is a metal, whose electrons carry and scatter heat, so Slack's estimate is left out.", "A strain moves atoms by up to 0.12 Å, so a constant may depend on the strain's size."]}, "run_times": {"this_calculation": ["The learned potential PET-OMat, finite-difference Hessian to precondition DFT's relaxation, 7 runs (8 atoms): 10 to 14 s each on 4 vCPUs (AMD EPYC), summing to 76 s.", "VASP, BEEF-vdW relaxation in a fixed cell for the elastic constants, 7 runs (8 atoms, 16×16×16 k-mesh): from 43 min (3 steps) to 5.9 h (12 steps) on 16 vCPUs (AMD EPYC), summing to 24 h.", "VASP, BEEF-vdW single point for the elastic constants (8 atoms, 16×16×16 k-mesh): 25 min on 16 vCPUs (AMD EPYC).", "Together these used 395 vCPU-hours."]}}